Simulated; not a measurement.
{"formula": "K2Hg7", "space_group": "P-3m1", "property": "surface energy and work function", "of": {"face": "(1 0 -1 1)", "terminations": ["Hg, with 2 Hg at 0.65 Å, Hg at 1.33 Å and 2 K at 2.18 Å beneath it as cut", "2 Hg, with Hg at 0.68 Å and 2 K at 1.53 Å beneath it as cut"]}, "method": {"name": "r²SCAN on a slab", "program": "dft", "known_error": "In our r²SCAN tests, work functions were 0.2 eV too low on average and up to 0.7 (37 faces of 16 crystals), and five elements' mean surface energies within 21% of measurement; compounds' are untested."}, "notes": ["The surface stress is rough: in our test on one face of a metal, it went from 0.8 to 1.9 N/m with the mesh and the thickness.", "The cut breaks 16.4 K–Hg (3.61 to 3.68 Å) and 11.5 Hg–Hg (3.03 to 3.16 Å) bonds per nm², for the two new faces together.", "The slab's two sides differ, so its energy and stress are their means, and any pair of numbers is in the order of the terminations.", "The slab is bare and stoichiometric. A learned potential (PET-OMat) chose its cut and starting positions, from which r²SCAN relaxed it, with its middle held. A reconstruction may have been missed, and no other thickness was tried.", "The values leave out spin–orbit coupling."], "caution": "Some of these results are doubtful; see the notes after them.", "structure": {"cell": {"a": 6.967, "c": 6.304}, "sites": [["K", "2d", "1/3", "2/3", 0.1628], ["Hg", "1a", 0, 0, 0], ["Hg", "6i", 0.1822, 0.8178, 0.6693]], "relaxed_in": "r²SCAN", "starting_structure": "a calculated one from the Materials Project", "slab": {"atoms": 27, "thickness_A": 13.1, "surface_cell": {"a": 6.97, "b": 9.4, "gamma": 68.2}}}, "values": {"mean_surface_energy_J_per_m2": 0.29, "work_function_eV": [3.61, 3.32], "mean_tensile_surface_stress_averaged_over_directions_N_per_m": 0.2, "outer_atoms_move_out_from_slab_middle_A": [{"Hg": 0.02}, {"Hg": -0.06}]}, "ground_state": {"method": "r²SCAN", "program": "dft", "energy_above_hull_meV_per_atom": 0, "magnetic_order": "none"}, "notes_on_the_results": {"notes": ["The atoms of so soft a crystal can stay where the learned potential left them, with forces under the limit, so the outer atoms' moves are unsure.", "Another cut of this face gives 0.31 J/m²."]}, "run_times": {"this_property": ["The learned potential PET-OMat, first guess at the structure, which DFT may not use (9 atoms): 9 s on 4 vCPUs (AMD EPYC).", "The learned potential PET-OMat, screening and relaxations of candidate slabs, 3 runs (at most 112 atoms): from 65 s (1 face) to 4.2 min (12 faces) on 16 vCPUs (AMD EPYC), summing to 6.4 min.", "r²SCAN relaxation in a fixed cell, 6 runs (cell with vacuum): from 19 s (18 atoms, 36 k-points, 4 steps) to 2.4 min (54 atoms, 18 k-points, 9 steps) on 16 vCPUs (AMD EPYC), summing to 6.5 min.", "r²SCAN single point, 11 runs: from 14 s (9 atoms, 704 k-points) to 96 s (54 atoms, 40 k-points, cell with vacuum) on 16 vCPUs (AMD EPYC), summing to 9.2 min.", "Together these used 5.9 vCPU-hours.", "These runs were for 6 cuts of its faces together."]}}